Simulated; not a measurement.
{"formula": "La6Ru2Ag", "space_group": "C2/m", "property": "relaxed structure and formation energy", "method": {"name": "r²SCAN", "program": "dft", "known_error": "On alloys and other crystals with few anions or none in our tests, it missed measured formation enthalpies by 0.05 eV per atom and volumes by 1.5% on average. Its competing phases and elements may have used any of our builds. Put on one zero, their energies agreed within 0.13 meV per atom in nine of ten, but about one magnetic run in fifty ended in another state."}, "notes": ["A learned potential took the relaxation's first steps, and DFT finished it. No distortion of lower symmetry was looked for, except any that an order of spins or orbitals brings, so the crystal may be unstable against one.", "The hull is built from a list of measured and predicted phases of these elements, in the same method. Most of those were relaxed by a learned potential and then loosely by DFT, which in a few left the potential's cell as it was.", "In our tests the cohesive energies of 22 transition metals missed by 0.4 eV per atom on average, and a compound carries its elements' errors in proportion.", "The states at the Fermi level are averaged over about 0.1 eV.", "A label such as La1 counts that element's sites, in the structure's order.", "The formation energy is relative to double hcp La, hcp Ru and fcc Ag.", "Our list of phases has no other structure of this formula, so none was compared."], "structure": {"cell": {"a": 10.349, "b": 5.486, "c": 9.046, "beta": 99.05}, "sites": [["La", "4i", 0.0449, 0, 0.3451], ["La", "4i", 0.2918, 0, 0.661], ["La", "4i", 0.3498, 0, 0.1201], ["Ru", "4i", 0.3857, 0, 0.3911], ["Ag", "2a", 0, 0, 0]], "relaxed_in": "r²SCAN", "before_relaxation": {"source": "a calculated one from the Alexandria database", "space_group": "C2/m", "cell": {"a": 10.339, "b": 5.456, "c": 9.145, "beta": 99.33}, "sites": [["La", "4i", 0.0419, 0, 0.3445], ["La", "4i", 0.2921, 0, 0.6609], ["La", "4i", 0.3468, 0, 0.1168], ["Ru", "4i", 0.3843, 0, 0.3934], ["Ag", "2a", 0, 0, 0]]}}, "values": {"formation_energy_eV_per_atom": -0.282, "energy_above_hull_meV_per_atom": 13, "cohesive_energy_eV_per_atom": 4.62, "band_gap_eV": 0.0, "states_at_fermi_level_per_eV_per_atom": 0.72, "unenhanced_sommerfeld_coefficient_mJ_per_K2_per_mol_of_atoms": 1.7, "density_g_per_cm3": 7.49, "volume_Å3_per_atom": 28.18, "magnetic_order": "none", "dimensions_of_bonding": 3, "is_polar": false, "nearest_neighbours_Å": {"La–Ru": 2.42, "La–Ag": 3.08}, "neighbours": {"La1": "1 Ag at 3.08 Å, 8 La at 3.09 to 4.01 Å and 5 Ru (2 at 3.26, 1 at 3.49 and 2 at 3.63 Å)", "La2": "4 Ru (1 at 2.77, 2 at 3.29 and 1 at 3.44 Å) and 10 La at 3.23 to 4.10 Å", "La3": "1 Ru at 2.42 Å, 3 Ag (2 at 3.41 and 1 at 3.61 Å) and 10 La at 3.80 to 4.10 Å", "Ru": "8 La (1 at 2.42, 1 at 2.77 and 6 at 3.26 to 3.49 Å) and 1 Ru at 2.83 Å", "Ag": "8 La (2 at 3.08, 4 at 3.41 and 2 at 3.61 Å) [cube]"}, "lowest_mixture_of_other_formulas": [{"formula": "La3RuAg", "space_group": "Pnma", "share_of_atoms": 0.556, "formation_energy_eV_per_atom": -0.314, "structure_is_from": "Alexandria"}, {"formula": "La4Ru", "space_group": "I4_1/amd", "share_of_atoms": 0.278, "formation_energy_eV_per_atom": -0.244, "structure_is_from": "Alexandria"}, {"formula": "La2Ru", "space_group": "Pnma", "share_of_atoms": 0.167, "formation_energy_eV_per_atom": -0.319, "structure_is_from": "OQMD"}], "energy_above_that_mixture_meV_per_atom": 13}, "notes_on_the_results": {"notes": ["No lower state came from starting with parallel or opposed spins."]}, "run_times": {"relaxation_and_ground_state": ["The learned potential PET-MAD, first guess at the structure, which DFT may not use (9 atoms): 13 s on 4 vCPUs (AMD EPYC).", "r²SCAN single point, 4 runs (9 atoms): from 13 s (147 k-points, light settings) to 30 s (50 k-points, spin-polarised) on 4 vCPUs (AMD EPYC), summing to 81 s.", "r²SCAN single point, 9 runs: from 12 s (9 atoms, 147 k-points, spin-polarised, light settings) to 28 s (18 atoms, 80 k-points, spin-polarised, light settings) on 16 vCPUs (AMD EPYC), summing to 2.6 min.", "r²SCAN relaxation (9 atoms, 160 k-points, 7 steps): 19 s on 16 vCPUs (AMD EPYC).", "r²SCAN single point with band energies (9 atoms, 200 k-points, bands at 287 k-points): 31 s on 16 vCPUs (AMD EPYC).", "Together these used 61 vCPU-minutes."]}}